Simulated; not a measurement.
{"formula": "Pd7Al3", "space_group": "C2/m", "property": "optical response and colour of a metal", "method": {"name": "r²SCAN", "program": "dft", "known_error": "In our tests on 21 metals, its reflectance near 633 nm missed the measured one by 4 percentage points in the median, but by 19 to 28 in copper, TiN and AuAl₂, and in an earlier test by 38 in VN."}, "notes": ["The spectrum is that of independent particles, without local fields or spin–orbit coupling. The free electrons' damping isn't calculated, but taken as 0.1 eV. The transitions between bands are smeared by 0.1 eV, and their lifetimes, which would smooth peaks and dips, are left out.", "A reflectance is a flat surface's at normal incidence, and the colour is that of its mirror reflection in daylight. They and ε are means over polarisations. The film is free-standing and has that mean ε, and the sunlight is AM1.5G. The sphere is far smaller than the wavelength, and a value for a range is a mean over photon energy.", "The lowest plasmon is taken as the first energy at which ε₁ rises through zero with an ε₂ under 2, or under 5 if that zero is sharp."], "values": {"unscreened_plasma_energy_of_free_electrons_eV": 4.28, "least_unscreened_plasma_energy_over_polarisations_eV": 3.5, "polarisation_of_plasmon_and_onset": "in the direction in which the crystal conducts best", "lowest_plasmon_eV": null, "interband_onset_eV": null, "reflectance_percent": {"450 nm": 57, "550 nm": 60, "633 nm": 61, "650 nm": 61}, "permittivity_at_633_nm": {"ε1": -6.6, "ε2": 21}, "interband_ε2": {"0.5 eV": 87, "0.75 eV": 48, "1 eV": 40, "1.25 eV": 35, "1.5 eV": 29, "2 eV": 20, "3 eV": 10, "5 eV": 5.3}, "plasmonic_quality_−ε1/ε2_at_633_nm": 0.31, "colour_CIELAB": {"L*": 82, "a*": 0, "b*": 3, "C*": 3}, "sunlight_absorbed_by_an_opaque_piece_percent": 36, "daylight_through_a_10_nm_film_percent": 24, "width_of_hyperbolic_range_eV": 0.0, "absorption_of_a_small_sphere_in_water_um2_per_um3": {"400 to 700 nm": 18, "700 to 1350 nm": 4.5}, "mean_interband_ε2_from_800_to_2500_nm": 44}, "structure": {"cell": {"a": 13.567, "b": 4.061, "c": 5.412, "beta": 104.68}, "sites": [["Pd", "2a", 0, 0, 0], ["Pd", "4i", 0.2071, 0, 0.6399], ["Pd", "4i", 0.3756, 0, 0.116], ["Pd", "4i", 0.4171, 0, 0.643], ["Al", "2c", 0, 0, 0.5], ["Al", "4i", 0.1921, 0, 0.1574]], "relaxed_in": "r²SCAN", "starting_structure": "a calculated one, made by putting other elements into a structure from the Materials Project or the Crystallography Open Database and relaxing it with the learned potential PET-OMat"}, "ground_state": {"method": "r²SCAN", "program": "dft", "energy_above_hull_meV_per_atom": 1, "magnetic_order": "none"}, "notes_on_the_results": {"notes": ["The DFT code found the electrons' ground state again for the spectrum, with its own PAW datasets, at the structure that an earlier build had relaxed. The spectrum's ε₁ includes, at each photon energy, the part from the empty bands above those that are summed, and from the atoms' cores where their datasets allow that.", "The free electrons' plasma energy is 4.28 eV (4.9 perpendicular to the bc plane, 4.3 along b and 3.5 along c). The plasmon is given for light polarised in the direction in which the crystal conducts best. That polarisation's ε₁ first rises through zero at 4.67 eV, but with an ε₂ of 5.0 that is too damped to count as a plasmon. That polarisation has no plasmon up to 24 eV.", "For light polarised in the direction in which the crystal conducts best, the ε₂ of the transitions between bands is already over 1 at 0.3 eV, the lowest energy that is looked at, so no onset is given.", "The absorption of a small sphere of it in water has no strong, clear peak between 0.5 and 5 eV, but rises to 69 μm² per μm³ by 5 eV. The sphere's plasmon needs ε₁ near −3.5 and a small ε₂.", "From 4.64 eV to 6.27 eV, ε₁ is negative for one polarisation and positive for another, and that is the widest of several such stretches. But to count as hyperbolic it has to be larger in size than ε₂ in both, and no such range is 0.05 eV wide. Within that stretch it comes nearest at 4.93 eV, where ε is −0.40 + 5.8i along b and 0.36 + 5.1i at 46° from a."]}, "run_times": {"this_property": ["r²SCAN single point with independent-particle optics (10 atoms, 432 k-points, 81 empty bands, k·p interpolation between 216 of the k-points): 41 s on 16 vCPUs (Intel Xeon)."]}}